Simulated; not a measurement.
{"step": "SiClOCH3* → CH3O* + SiCl*", "face": "NbSi₂(10-12)", "about": "Part of a network of reactions for the thermal atomic layer deposition of NbSi2 on itself. The slab was cut from the crystal at rev-vdW-DF2's lattice (a = 4.810, c = 6.607 Å), and is 7.6 Å thick, with its lowest 52% of atoms held and Si outermost. In rev-vdW-DF2 it had the lowest surface energy, by only 1 to 3%, of 24 endings of 6 low-index faces that aren't polar, each in its smallest cell, at chemical potentials midway between those of the film's equilibria with its two neighbouring solids. In rev-vdW-DF2's tests of this slab with Cl, CO and an adatom, a finer k-mesh than the energies' moved an energy of adsorption by up to 0.006 eV (0.5%), a wider cell (where the site was the same) by 0.01 eV (1.0%), and more held layers by 0.03 eV (2.5%), where the percentages are of those energies' mean size.", "method": "Plane-wave PAW DFT in our DFT code. rev-vdW-DF2 made the structures and vibrations, from starts that learned potentials proposed, and r²SCAN+rVV10, optB88-vdW and RPBE are single points on those structures. optB88-vdW is close kin to rev-vdW-DF2, so their agreement shows little, and RPBE has no dispersion, so it binds large fragments too weakly. A star marks what is adsorbed. Each fragment is alone in its cell on a clean face, where a film that grows is crowded and rough. Energies are electronic, with no zero-point energy unless they say so. The slab is Nb27Si60, with its lowest 45 atoms held, in a cell of 1.53 nm² by 25 Å, with a dipole correction. Its k-mesh is 2×2 shifted for structures and 3×3 shifted for energies, which are extrapolated from a Gaussian smearing of 0.2 eV. Each energy had a search for lower electronic states. rev-vdW-DF2's also tested for a magnet, and the other methods have spin only where it found one. Wavenumbers are with the slab held still, so by the reduced mass the stretch of a bond to one of its atoms is too low, by up to about half where that atom is much the lighter. Reactants and products are each at their lowest found, and apart, from runs that aren't among those timed here. Atoms count as bonded within 1.22 times the sum of their covalent radii plus 0.1 Å, and hollows of different stacking aren't told apart.", "search": "The learned potential PET-MAD began 18 scans and 40 guesses with the bonds half made, and refined the lowest, which it also tried at 24 other places. Another learned potential climbed from 32 copies of the lowest tops. DFT tried 4 of the lowest paths, and a lower one may exist. Moves between sites and conformers are taken to be faster than the step. One calculator jumped between all these structures, which is the likely cause of any warning on its trajectory's energy.", "known_errors": ["Against 15 barriers of small molecules on Ru, Rh, Ir and NiAl, derived from measurements (three are those of functionals that match molecular beams, one of them RPBE), the mean absolute error was 0.41 eV (46% of the mean size) in rev-vdW-DF2, 0.50 (55%) in r²SCAN+rVV10, 0.35 (39%) in optB88-vdW and 0.16 (18%) in RPBE. On average rev-vdW-DF2 put the 7 from the gas 0.56 eV (77%) too low, the 5 splittings on the surface 0.29 eV (31%) too low and the 3 recombinations 0.28 eV (22%) too high. In rev-vdW-DF2, 29 differences between them of over 0.2 eV (0.87 on average) were 58% off, and 86% had the right sign. So rev-vdW-DF2 missed our pass mark (0.2 eV and 25%, with differences under 50% off and 85% right in sign). RPBE met it. Trends between faces are barely tested. No measured case had a halogen, a precursor or a large ligand, or was on Mo or a silicide.", "A random 162 steps were searched again on PET-MAD alone, about three times as hard and from another seed. In rev-vdW-DF2 its top was over 0.1 eV lower (about 14% of a typical barrier) in 24, and that much higher in 11. Only 10 of the lower ones were converged saddles that lead to the products, and those were at most 0.5 eV lower.", "As a test of the program alone, VASP made r²SCAN+rVV10 single points on the same structures for 1099 steps of smaller fragments without spin. Its barriers differed from our DFT code's by a mean 0.004 eV (0.6% of their mean size), and by at most 0.03."], "outcome": "The top is a saddle that was converged on DFT's forces, with a negative curvature along its mode. DFT relaxations from its two sides gave the structures before and after it. Those could stop at 0.05 eV/Å, so either may be a shelf and no true minimum.", "top_above_the_reactants_eV": {"rev-vdW-DF2": 0.12, "r²SCAN+rVV10": 0.17, "optB88-vdW": 0.19, "RPBE": 0.2, "range": "0.08 eV, 47% of their mean size (0.07 eV without RPBE)"}, "reaction_energy_eV": {"rev-vdW-DF2": -0.59, "r²SCAN+rVV10": -0.66, "optB88-vdW": -0.52, "RPBE": -0.61, "range": "0.14 eV, 24% of their mean size (0.14 eV without RPBE)", "signs": "agree"}, "rates": {"about": "By transition-state theory, at kT/h over the highest in free energy of the top and the two sides, with no tunnelling, diffusion or count of equivalent paths. Where two fragments meet, a constant is per site, and is to be multiplied by both coverages. The adsorbate's atoms vibrate harmonically on a rigid slab, with imaginary modes and those under 50 cm⁻¹ raised to that, which understates the entropy of what is loosely bound.", "°C": [200, 300, 400], "forward": {"rev-vdW-DF2_zero_point_change_to_the_top_eV": -0.03, "rev-vdW-DF2_prefactor_over_the_top_at_300_°C_per_s": "2.2e+12", "log10_rate_constant_per_s": {"rev-vdW-DF2": [11.4, 11.6, 11.7], "r²SCAN+rVV10": [10.9, 11.1, 11.4], "optB88-vdW": [10.6, 10.9, 11.2], "RPBE": [10.6, 10.9, 11.1], "range": [0.8, 0.7, 0.6], "range_without_RPBE": [0.8, 0.7, 0.5]}}, "backward": {"rev-vdW-DF2_zero_point_change_to_the_top_eV": -0.02, "rev-vdW-DF2_prefactor_over_the_top_at_300_°C_per_s": "1.9e+12", "log10_rate_constant_per_s": {"rev-vdW-DF2": [4.9, 6.2, 7.1], "r²SCAN+rVV10": [3.6, 5.1, 6.2], "optB88-vdW": [4.9, 6.2, 7.1], "RPBE": [3.8, 5.3, 6.4], "range": [1.3, 1.1, 0.9], "range_without_RPBE": [1.3, 1.1, 0.9]}}}, "in_rev-vdW-DF2": {"apart": {"SiClOCH3*": "O to 1 Nb; Si to 2 Nb and 1 Si", "CH3O*": "O to 1 Nb and 1 Si", "SiCl*": "Si to 2 Nb and 2 Si"}, "along_the_path": {"before": {"eV_against_the_top_on_the_structures_mesh": -0.04, "parting_O5–Si6_Å": 1.76, "bonded": "O to 1 Nb; Si to 2 Nb and 2 Si"}, "top": {"eV_against_the_top_on_the_structures_mesh": 0.0, "parting_O5–Si6_Å": 2.09, "bonded": "O to 1 Nb and 1 Si; Si to 2 Nb and 2 Si"}, "after": {"eV_against_the_top_on_the_structures_mesh": -0.09, "parting_O5–Si6_Å": 2.7, "bonded": "O to 1 Nb and 1 Si; Si to 2 Nb and 2 Si"}}, "at_the_top": {"bonds_to_the_slab_Å": {"O5–Si(s)": [1.89], "O5–Nb(s)": [2.47], "Si6–Si(s)": [2.55, 2.59], "Si6–Nb(s)": [2.56, 2.69]}, "own_bonds_Å": {"C1–H2": 1.1, "C1–H3": 1.1, "C1–H4": 1.1, "C1–O5": 1.45, "O5–Si6": 2.09, "Si6–Cl7": 2.09}, "bader_charge_e": -0.74, "bader_charges_e": {"C1": 0.41, "H2": 0.04, "H3": 0.04, "H4": 0.04, "O5": -1.34, "Si6": 0.8, "Cl7": -0.73}, "work_function_eV": {"clean": 4.98, "with_it": 4.71}, "d_band_centre_of_the_bonded_atoms_when_clean_eV": 0.6, "largest_move_of_a_slab_atom_Å": 0.17, "wavenumbers_cm-1": "56i 66 87 107 145 169 187 231 249 279 371 513 915 1117 1132 1396 1418 1427 2939 3023 3042", "structure_Å": "C1 0.00 0.00 2.16; H2 0.31 -1.04 1.98; H3 -0.83 0.05 2.89; H4 0.86 0.58 2.52; O5 -0.45 0.59 0.91; Si6 -0.71 2.61 0.46; Cl7 -0.95 3.13 2.47; Nb(s) 0.78 1.08 -1.17; Si(s) -1.73 -0.05 -0.32; Nb(s) -2.26 2.24 -1.54; Si(s) -1.37 4.79 -0.69; Si(s) 1.56 3.54 -0.38"}}, "run_times": ["a search for a fragment's poses with the learned potential PET-MAD (94 atoms): 722 s on 16 vCPUs (AMD EPYC).", "a search for a step's saddles with the learned potential PET-MAD (94 atoms): 1,021 s on 16 vCPUs (AMD EPYC).", "rev-vdW-DF2 search for a saddle and its ends in our DFT code, with the learned potential PET-MAD choosing the steps, 2 runs (94 atoms): 331 to 693 s each on 16 vCPUs (AMD EPYC).", "rev-vdW-DF2 relaxation of a slab in our DFT code (87 atoms): 33 s on 16 vCPUs (AMD EPYC).", "rev-vdW-DF2 single point on a slab in our DFT code, with a search for lower electronic states, 3 runs (87 to 94 atoms): 16 to 356 s each on 16 vCPUs (AMD EPYC).", "r²SCAN+rVV10 single point on a slab in our DFT code, with a search for lower electronic states, 2 runs (87 to 94 atoms): 89 to 142 s each on 16 vCPUs (AMD EPYC).", "optB88-vdW single point on a slab in our DFT code, with a search for lower electronic states, 2 runs (87 to 94 atoms): 48 to 67 s each on 16 vCPUs (AMD EPYC).", "RPBE single point on a slab in our DFT code, with a search for lower electronic states, 2 runs (87 to 94 atoms): 24 to 44 s each on 16 vCPUs (AMD EPYC).", "searches for saddles and their ends with a learned potential, and not DFT (94 atoms): 23 s on one shared H100.", "rev-vdW-DF2 force constants of an adsorbate by finite differences in our DFT code, 2 runs (94 atoms): 372 to 437 s each on 16 vCPUs (AMD EPYC, Intel Xeon)."]}